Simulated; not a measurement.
{"material": "amorphous SiO₂/largely crystalline HfO₂ with an oxide layer of 50% Dy and 50% Gd", "family": "dipole layers between amorphous silica and largely crystalline hafnia", "design": {"dopant": "Dy", "codopant": "Gd", "share": 50}, "added_cations_1e14_per_cm2": {"Dy": 3.63, "Gd": 3.63}, "method": "Learned potentials made this structure. NEP89 quenched the two films, and PET-MAD relaxed them, and then, with every mass set to 25 u, melted the middle of the stack at 5000 K, held it at 3200 K for 4.5 ps, cooled it to 1400 K in 9 ps and then to 100 K, and relaxed it. r²SCAN in VASP at 420 eV (PAW, Γ point, dipole correction) then relaxed it for up to 12 steps, towards 0.12 eV/Å. Atoms tagged 0 stayed where the potentials put them, and those tagged 2 moved as one body. A threshold shift is the vacuum step of a blank, which is the same stack with a layer of HfO₂, less this stack's. The learned potential is poor for open 4f shells, so it melted Y in place of Dy, and only the DFT relaxation tells the two apart. There Dy is trivalent, with its 4f electrons held in the core, so their levels are left out of the gap. The learned potential is poor for open 4f shells, so it melted Y in place of Gd, and only the DFT relaxation tells the two apart. There Gd is trivalent, with its 4f electrons held in the core, so their levels are left out of the gap. Our DFT code has no PAW file of Eu, Gd or Yb with 4f in the core, so VASP calculated these cells. The undoped ones are our DFT code's.", "check_against_measurements": "This method missed its check: for six elements, differences between mean shifts were 0.32 V off, where 0.25 was allowed and predicting no change gives 0.44. That supports a large change's direction, and not its size. The other quantities are unchecked. Measured with Dy alone, in other stacks: about −0.25 V from a 1 nm cap, of which an unknown share reached the interface (Van Elshocht et al., Journal of Vacuum Science and Technology B 27, 209, 2009). Measured with Gd alone, in other stacks: about −0.35 V from a cap of unknown dose, though +0.11 V without the gate's silicon overlayer (Caraveo-Frescas et al., Applied Physics Letters, 2012).", "limits": "There is no silicon channel, gate metal or fixed charge, and the layer was put at the interface by hand. The potentials have no explicit long-range electrostatics. PET-MAD's energies favour large dipoles more than r²SCAN's do, so it probably exaggerates differences between layers. The slab's free faces can set its gap. The melt's height is fixed by an assumed volume for each oxide, which the added thickness mostly repeats.", "note": "This is one small glass. Its step scatters from glass to glass by 0.6 to 1.2 V, depending on the layer, so only the mean of many is a prediction. A state's shares are of its weight inside VASP's PAW spheres, and another division would give other shares.", "caution": "Some of these results are doubtful; see the notes after them.", "zero_of_the_shifts": "The blank only adds HfO₂ to HfO₂, which should shift nothing, yet its vacuum step lies 0.26 ± 0.05 V from that of the stack with no layer, for an unknown cause. So the zero of these shifts is unsure by about that much, and those from the blank were mostly more negative than the measured ones.", "threshold_shift_of_all_cells_V": {"mean": -0.397, "standard_error": 0.07, "cells": 128, "mean_from_the_stack_with_no_layer": -0.133}, "r2SCAN": {"vacuum_step_hafnia_less_silica_eV": -0.797, "slab_gap_eV": 4.237, "highest_filled_state_shares": {"O": 0.93, "Si": 0.0, "Hf": 0.05, "Dy": 0.01, "Gd": 0.01}, "lowest_empty_state_shares": {"O": 0.2, "Si": 0.04, "Hf": 0.52, "Dy": 0.05, "Gd": 0.19}, "threshold_shift_V": -0.305, "largest_force_left_eV_per_angstrom": 0.32, "dopants": {"Dy": {"effective_coordination_number": 5.36, "oxygen_bond_angstrom": 2.276, "share_of_its_oxygens_on_Si": 0.55, "share_of_its_oxygens_on_Hf": 0.6}, "Gd": {"effective_coordination_number": 4.55, "oxygen_bond_angstrom": 2.256, "share_of_its_oxygens_on_Si": 0.29, "share_of_its_oxygens_on_Hf": 0.65}}, "Si_O_Si_bridges": 40, "oxygens_on_one_Si": 16, "O_O_bonds": 0}, "structure_from_the_learned_potentials": {"cell_angstrom": [10.5, 10.5, 29.0], "elements": "O Si O Si O O Si Si O Si O Si O O O O Si O O O O Si Si O O O Si O O O O O Si O O O O Si O O O O Si O O Si Si Si O O O Si O O Si O O O O O O Si Si O O O O O Si Si Si Si O O O O O Hf O Hf O Hf O O O O Hf O O O Hf O O O Hf Hf O O O O O Hf O O O Hf O O O O O Hf Hf Hf Hf Hf Hf O O Hf O O O O Hf Hf O Hf O O Hf O Hf O O O O Hf Hf Hf O O O O O Dy Dy O O Dy O O O O Gd Gd Dy Gd O O O O Gd O", "tags": "11000111100000111010100001100110101010001001010000001100100111111111110012121112111122121221121111122122122212211212212221221212222211112212121111111111111111111111", "positions_angstrom": [[7.604, 9.097, 12.482], [7.342, 2.646, 11.208], [5.775, 4.204, 5.521], [0.482, 7.724, 6.165], [7.397, 4.171, 7.531], [2.951, 3.675, 9.914], [6.739, 10.199, 11.628], [1.533, 6.489, 14.664], [5.932, 2.343, 14.83], [7.151, 4.893, 6.084], [1.87, 5.605, 8.4], [2.647, 4.184, 8.41], [4.549, 8.046, 6.422], [10.038, 4.964, 7.396], [6.901, 2.566, 9.638], [6.264, 3.312, 12.251], [6.401, 6.676, 9.811], [0.224, 9.252, 5.62], [7.726, 7.61, 9.54], [6.677, 8.81, 7.535], [5.264, 10.206, 12.298], [1.114, 0.074, 6.073], [10.056, 5.0, 5.765], [2.691, 8.866, 8.326], [0.391, 0.531, 7.441], [2.542, 10.115, 13.661], [2.063, 3.559, 11.267], [0.072, 7.45, 7.74], [1.223, 1.496, 5.292], [10.017, 5.609, 9.804], [0.259, 0.168, 12.256], [8.544, 4.627, 5.26], [1.917, 8.852, 9.766], [0.797, 4.043, 5.284], [1.022, 2.376, 11.018], [3.434, 2.932, 5.576], [6.775, 9.973, 9.995], [5.918, 7.465, 7.054], [4.088, 4.281, 7.675], [10.306, 6.548, 5.282], [2.058, 4.946, 14.524], [8.363, 1.619, 7.626], [0.286, 5.98, 8.421], [8.727, 3.561, 11.24], [2.669, 10.062, 6.126], [6.013, 3.666, 13.839], [9.507, 0.617, 8.248], [7.537, 9.067, 8.881], [5.611, 6.534, 8.346], [2.092, 7.518, 6.113], [8.942, 9.605, 8.353], [4.738, 3.371, 6.478], [7.538, 1.143, 11.827], [9.847, 0.988, 9.795], [7.131, 2.637, 8.016], [1.788, 3.089, 7.538], [4.53, 4.388, 14.032], [5.706, 2.26, 7.249], [6.842, 6.506, 6.116], [4.405, 4.647, 16.885], [2.692, 7.905, 10.842], [0.604, 0.844, 10.814], [3.047, 3.755, 14.102], [5.609, 7.181, 11.111], [1.426, 5.011, 11.503], [0.458, 8.155, 10.062], [7.247, 5.347, 10.32], [1.795, 10.434, 10.167], [0.926, 10.398, 13.752], [8.786, 5.13, 10.813], [1.808, 2.898, 5.9], [3.081, 8.616, 6.76], [3.721, 6.929, 17.92], [2.239, 9.282, 23.736], [8.102, 7.596, 14.739], [5.74, 9.28, 23.732], [6.174, 8.19, 18.91], [0.481, 7.088, 19.633], [2.08, 8.229, 19.55], [3.99, 2.882, 23.298], [0.195, 0.705, 17.826], [4.005, 1.202, 19.326], [6.967, 4.87, 14.314], [10.478, 9.237, 14.397], [3.992, 4.352, 21.907], [7.492, 4.351, 21.916], [9.232, 7.289, 16.376], [2.248, 6.839, 23.68], [5.105, 7.268, 13.836], [0.489, 4.355, 21.919], [7.489, 2.878, 23.302], [8.179, 9.143, 16.727], [7.515, 0.556, 18.117], [9.239, 6.838, 23.687], [4.163, 7.594, 19.677], [0.661, 1.629, 19.61], [2.914, 2.559, 15.205], [0.09, 8.414, 17.534], [2.223, 5.677, 20.092], [2.243, 4.031, 23.728], [7.494, 1.626, 21.716], [5.892, 9.796, 17.705], [3.998, 6.88, 21.721], [0.482, 1.629, 21.721], [10.189, 3.29, 19.655], [5.742, 5.469, 22.204], [0.487, 9.6, 21.922], [7.493, 6.878, 21.725], [5.118, 9.172, 16.005], [3.988, 9.6, 21.915], [9.238, 4.029, 23.736], [9.53, 4.384, 18.214], [1.275, 1.813, 16.345], [3.991, 8.131, 23.308], [0.683, 6.804, 11.528], [0.489, 8.134, 23.315], [9.24, 5.47, 22.211], [4.07, 9.596, 18.705], [5.741, 1.586, 23.668], [7.49, 8.13, 23.312], [3.989, 1.625, 21.716], [9.287, 0.601, 20.043], [7.492, 9.598, 21.917], [5.741, 6.836, 23.681], [9.237, 9.851, 18.338], [0.488, 2.882, 23.306], [5.819, 0.387, 20.078], [5.741, 0.214, 22.198], [0.492, 6.881, 21.73], [9.238, 9.282, 23.74], [2.238, 0.218, 22.204], [5.737, 4.028, 23.728], [7.506, 6.796, 19.59], [0.061, 6.378, 15.265], [9.084, 8.251, 19.603], [9.201, 5.657, 20.053], [2.238, 1.59, 23.672], [9.238, 0.218, 22.205], [7.25, 1.861, 19.64], [2.243, 5.471, 22.206], [2.256, 0.486, 20.15], [9.236, 1.587, 23.679], [2.498, 0.198, 16.417], [5.707, 5.98, 20.069], [8.184, 6.12, 17.646], [7.048, 6.762, 13.012], [3.949, 8.451, 12.487], [0.306, 3.468, 16.938], [9.199, 6.167, 12.016], [2.31, 8.77, 17.34], [4.906, 1.128, 17.309], [2.586, 7.271, 15.622], [7.798, 3.283, 18.201], [5.447, 2.741, 19.28], [4.707, 6.598, 15.825], [2.546, 4.756, 18.161], [4.158, 0.572, 15.068], [8.431, 9.673, 14.399], [0.536, 5.854, 18.057], [2.407, 2.469, 18.517], [2.831, 3.127, 12.627], [0.46, 1.208, 14.656], [5.857, 3.143, 17.047], [1.611, 7.237, 13.221]]}, "structure_after_r2SCAN": {"cell_angstrom": [10.5, 10.5, 29.0], "elements": "O Si O Si O O Si Si O Si O Si O O O O Si O O O O Si Si O O O Si O O O O O Si O O O O Si O O O O Si O O Si Si Si O O O Si O O Si O O O O O O Si Si O O O O O Si Si Si Si O O O O O Hf O Hf O Hf O O O O Hf O O O Hf O O O Hf Hf O O O O O Hf O O O Hf O O O O O Hf Hf Hf Hf Hf Hf O O Hf O O O O Hf Hf O Hf O O Hf O Hf O O O O Hf Hf Hf O O O O O Dy Dy O O Dy O O O O Gd Gd Dy Gd O O O O Gd O", "tags": "11000111100000111010100001100110101010001001010000001100100111111111110012121112111122121221121111122122122212211212212221221212222211112212121111111111111111111111", "positions_angstrom": [[7.718, 9.21, 12.371], [7.488, 2.732, 11.156], [5.775, 4.204, 5.521], [0.482, 7.724, 6.165], [7.397, 4.171, 7.531], [2.975, 3.643, 9.882], [6.8, 10.314, 11.587], [1.924, 6.505, 14.623], [6.342, 2.556, 14.622], [7.151, 4.893, 6.084], [1.87, 5.605, 8.4], [2.647, 4.184, 8.41], [4.549, 8.046, 6.422], [10.038, 4.964, 7.396], [6.949, 2.606, 9.632], [6.512, 3.551, 12.162], [6.433, 6.662, 9.798], [0.224, 9.252, 5.62], [7.745, 7.62, 9.534], [6.677, 8.81, 7.535], [5.374, 10.369, 12.366], [1.114, 0.074, 6.073], [10.056, 5.0, 5.765], [2.691, 8.866, 8.326], [0.391, 0.531, 7.441], [2.624, 10.026, 13.548], [2.133, 3.53, 11.253], [0.072, 7.45, 7.74], [1.223, 1.496, 5.292], [10.087, 5.616, 9.811], [0.284, 0.165, 12.317], [8.544, 4.627, 5.26], [1.946, 8.844, 9.774], [0.797, 4.043, 5.284], [1.09, 2.337, 11.095], [3.434, 2.932, 5.576], [6.784, 10.021, 9.971], [5.918, 7.465, 7.054], [4.088, 4.281, 7.675], [10.306, 6.548, 5.282], [2.296, 4.946, 14.385], [8.363, 1.619, 7.626], [0.286, 5.98, 8.421], [8.898, 3.584, 11.166], [2.669, 10.062, 6.126], [6.274, 3.919, 13.727], [9.507, 0.617, 8.248], [7.537, 9.067, 8.881], [5.611, 6.534, 8.346], [2.092, 7.518, 6.113], [8.942, 9.605, 8.353], [4.738, 3.371, 6.478], [7.613, 1.242, 11.797], [9.882, 0.978, 9.803], [7.131, 2.637, 8.016], [1.788, 3.089, 7.538], [4.782, 4.604, 13.799], [5.706, 2.26, 7.249], [6.842, 6.506, 6.116], [5.016, 4.74, 16.699], [2.762, 7.887, 10.806], [0.622, 0.821, 10.858], [3.363, 3.86, 13.929], [5.665, 7.211, 11.088], [1.482, 4.976, 11.505], [0.504, 8.123, 10.085], [7.353, 5.384, 10.32], [1.815, 10.418, 10.199], [1.054, 10.402, 13.782], [8.889, 5.169, 10.824], [1.808, 2.898, 5.9], [3.081, 8.616, 6.76], [4.538, 7.246, 17.669], [2.969, 9.676, 23.518], [8.236, 7.792, 14.714], [6.47, 9.674, 23.514], [6.924, 8.588, 18.741], [1.185, 7.388, 19.425], [2.806, 8.509, 19.282], [4.72, 3.276, 23.08], [0.923, 0.902, 17.717], [4.705, 1.475, 19.082], [7.126, 5.159, 14.323], [10.545, 9.327, 14.531], [4.722, 4.746, 21.689], [8.222, 4.745, 21.698], [9.756, 7.732, 16.068], [2.978, 7.233, 23.462], [5.356, 7.562, 13.752], [1.219, 4.749, 21.702], [8.219, 3.272, 23.085], [8.698, 9.451, 16.712], [8.22, 0.997, 17.893], [9.969, 7.232, 23.47], [4.928, 7.947, 19.432], [1.37, 1.952, 19.427], [3.424, 2.675, 15.02], [0.688, 8.688, 17.346], [2.955, 6.022, 19.908], [2.973, 4.425, 23.51], [8.224, 2.02, 21.498], [6.672, 10.196, 17.5], [4.728, 7.274, 21.504], [1.212, 2.023, 21.504], [11.148, 3.727, 19.344], [6.472, 5.863, 21.986], [1.217, 9.994, 21.704], [8.223, 7.272, 21.507], [6.28, 9.905, 15.537], [4.718, 9.994, 21.697], [9.968, 4.423, 23.518], [10.278, 4.74, 17.94], [1.865, 1.953, 16.203], [4.721, 8.525, 23.091], [0.857, 6.802, 11.547], [1.219, 8.528, 23.098], [9.97, 5.864, 21.994], [4.795, 9.883, 18.422], [6.471, 1.98, 23.45], [8.22, 8.524, 23.094], [4.719, 2.019, 21.498], [9.966, 1.002, 19.838], [8.222, 9.992, 21.7], [6.471, 7.23, 23.464], [9.903, 10.157, 18.202], [1.218, 3.276, 23.088], [6.54, 0.732, 19.85], [6.471, 0.608, 21.981], [1.222, 7.275, 21.512], [9.968, 9.676, 23.522], [2.968, 0.612, 21.987], [6.467, 4.422, 23.511], [8.248, 7.168, 19.378], [0.434, 6.468, 15.196], [9.812, 8.618, 19.492], [9.944, 6.016, 19.844], [2.968, 1.984, 23.455], [9.968, 0.612, 21.988], [7.947, 2.248, 19.466], [2.973, 5.865, 21.988], [2.973, 0.822, 19.95], [9.966, 1.981, 23.461], [3.162, 0.332, 16.178], [6.446, 6.363, 19.855], [8.922, 6.515, 17.47], [7.249, 7.025, 12.869], [3.996, 8.549, 12.468], [0.916, 3.65, 16.683], [9.33, 6.206, 12.019], [2.922, 8.914, 17.107], [5.552, 1.427, 17.132], [3.07, 7.21, 15.527], [8.534, 3.685, 18.114], [6.121, 3.055, 19.052], [5.409, 6.616, 15.67], [3.216, 4.958, 18.031], [4.726, 0.804, 14.782], [8.321, 9.93, 14.394], [1.312, 6.141, 17.869], [3.071, 2.669, 18.24], [3.078, 3.169, 12.506], [0.858, 1.277, 14.657], [6.619, 3.365, 16.84], [1.887, 7.259, 13.172]]}, "notes_on_the_results": {"known_limit": "Where our DFT code holds a lanthanide's 4f shell in the core, it uses pslibrary's PAW files with an added f projector. That projector was set by agreement with VASP, so a repeat in VASP isn't wholly independent. "}, "run_times": ["melt and quench of 2 cells with the learned potential PET-MAD, 64 runs (164 atoms): 2,118 to 5,476 s each on 4 vCPUs (AMD EPYC, Intel Xeon).", "r²SCAN relaxation in VASP, 128 runs (164 atoms): 1,031 to 5,583 s each on 16 vCPUs (AMD EPYC, Intel Xeon).", "HSE06 single point in VASP, 4 runs (164 atoms): 1,487 to 2,239 s each on 16 vCPUs (AMD EPYC)."]}